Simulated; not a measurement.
{"formula": "YRh2", "space_group": "P6_3/mmc", "property": "plasma frequency and Fermi velocity", "method": {"name": "r²SCAN", "program": "The DFT code and BoltzTraP2 26.3.1", "known_error": "In our tests on 28 metals, its plasma frequencies missed the measured ones by 13% in the median and were mostly too high, most of all in the magnets Fe and FeSn, at 1.7 and 2.6 times the measured."}, "notes": ["BoltzTraP2 interpolated the bands from 3600 irreducible k-points. The sums over the Fermi surface are at 300 K, without spin–orbit coupling. The plasma frequency is Drude's, unscreened. All electrons are taken to have one mean free path λ, which isn't calculated. Correlations that make electrons heavier are left out."], "structure": {"cell": {"a": 5.299, "c": 8.684}, "sites": [["Y", "4f", "1/3", "2/3", 0.0669], ["Rh", "2a", 0, 0, 0], ["Rh", "6h", 0.8315, 0.663, 0.25]], "relaxed_in": "r²SCAN", "starting_structure": "a calculated one from the Alexandria database"}, "values": {"plasma_frequency_eV": 2.06, "rms_fermi_velocity_1e5_m_per_s": 2.23, "resistivity_times_mean_free_path_1e-16_ohm_m2": 31.3, "lowest_plasma_frequency_eV": 1.91, "highest_plasma_frequency_eV": 2.33, "resistivity_times_mean_free_path_along_best_axis_1e-16_ohm_m2": 24.4, "resistivity_times_mean_free_path_along_worst_axis_1e-16_ohm_m2": 36.4}, "ground_state": {"method": "r²SCAN", "program": "dft", "energy_above_hull_meV_per_atom": 35, "magnetic_order": "none"}, "notes_on_the_results": {"notes": ["The plasma frequency is 1.91 eV in the ab plane and 2.33 along c, with a root mean square of 2.06. On their own k-mesh, these sums have 0.57 states per eV and atom at the Fermi level.", "The resistivity times λ is 36.4 × 10⁻¹⁶ Ω m² in the ab plane and 24.4 along c, with a harmonic mean of 31.3.", "The remaining notes are on the crystal's structure and ground state.", "The crystal lies 35 meV per atom above another structure of this formula, a measured one (COD 1537870) in space group Fd-3m."]}, "run_times": {"this_property": ["r²SCAN single point with band energies (12 atoms, 320 k-points, bands at 48 k-points): 20 s on 4 vCPUs (Intel Xeon).", "r²SCAN single point with band energies, 14 runs (12 atoms, 320 k-points): from 10 s (bands at 100 k-points) to 58 s (bands at 320 k-points) on 16 vCPUs (Intel Xeon), summing to 6.8 min.", "BoltzTraP2, band interpolation and Boltzmann transport, 5 runs (12 atoms, 10 bands): from 4 s (100 irreducible k-points) to 15 s (1,254 irreducible k-points) on 4 vCPUs (AMD EPYC), summing to 34 s.", "BoltzTraP2, band interpolation and Boltzmann transport (12 atoms, 10 bands, 3,600 irreducible k-points): 80 s on 32 vCPUs (Intel Xeon).", "Together these used 2.6 vCPU-hours."]}}